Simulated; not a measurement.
{"formula": "MoTeS", "space_group": "R3m", "property": "Raman spectrum", "method": {"name": "harmonic modes at Γ, from force constants by displacements in r²SCAN+rVV10, and Born charges and Raman tensors by perturbation theory in r²SCAN, with Placzek's formula for a powder's areas at 532 nm and 300 K, off resonance", "program": "The DFT code, with our own scripts for the modes, their symmetries and their areas", "known_error": "In our tests on 40 insulators, half of 110 measured Raman lines were met within 1.4%, and nine in ten within 7%; the line of largest area was the one that is measured strongest in 8 of 10 crystals (whose spectra we took from memory), and no efficiency was set against a measured one."}, "notes": ["Strongest means of largest area. Widths aren't calculated, and a narrow line may stand taller.", "Only a few kinds of bond are examined in naming a mode's motion, so it may also stretch others.", "Polar modes are given at their transverse frequencies, with only the Raman area that is scattered within about 15 cm⁻¹ of those. Their longitudinal and oblique waves scatter at other frequencies, and are left out of the lines, the total and the shares.", "Stability away from Γ wasn't calculated.", "The values leave out spin–orbit coupling.", "The remaining notes are on the crystal's structure and ground state.", "Without spin–orbit coupling, a narrow gap in r²SCAN+rVV10 of a compound of Sb, Te, Hg or Tl can be too wide as well as too narrow."], "caution": "Some of these results are doubtful; see the notes after them.", "structure": {"cell": {"a": 3.355, "c": 19.643}, "sites": [["Mo", "3a", 0, 0, 0], ["Te", "3a", 0, 0, 0.4298], ["S", "3a", 0, 0, 0.2588]], "relaxed_in": "r²SCAN+rVV10", "starting_structure": "a calculated one from the Open Quantum Materials Database"}, "values": {"lines_allowed_by_symmetry": 4, "strongest_line_cm-1": 236, "strongest_line_percent_of_area": 82, "strongest_line_efficiency_1e-9_per_cm_per_sr": 12000, "total_efficiency_1e-9_per_cm_per_sr": 15000, "lines": [{"frequency_cm-1": 164, "symmetry": "E", "area_percent_of_strongest": 3, "kinetic_energy_and_motion": "Te 49%, Mo 27%, S 24%"}, {"frequency_cm-1": 236, "symmetry": "A1", "area_percent_of_strongest": 100, "kinetic_energy_and_motion": "Te 50%, Mo 33%, S 17%"}, {"frequency_cm-1": 335, "symmetry": "E", "area_percent_of_strongest": 9, "kinetic_energy_and_motion": "S 64%, Mo 35%; stretches Mo–S"}, {"frequency_cm-1": 417, "symmetry": "A1", "area_percent_of_strongest": 10, "kinetic_energy_and_motion": "S 71%, Mo 29%; stretches Mo–S"}], "optical_modes_by_where_symmetry_allows_them": {"Raman and infrared": "2A1 + 2E"}, "mean_electronic_permittivity": 14.72}, "ground_state": {"method": "r²SCAN+rVV10", "program": "dft", "energy_above_hull_meV_per_atom": 56, "magnetic_order": "none"}, "notes_on_the_results": {"notes": ["In the vibration at 236 cm⁻¹, with the largest move of an atom taken as 0.1 Å, the first-order changes of length include +0.12 Å for Mo–Te (2.71 Å long).", "With a least direct gap of only 1.50 eV in r²SCAN+rVV10, the Raman strengths are rough, and in our test a gap of 1.2 eV gave ZnO the wrong strongest line. They grow fast as a gap narrows, so any error in the gap shows in them, and a laser of 2.33 eV that is near the real gap, or above it, gives other strengths, by resonance."]}, "run_times": {"this_property": ["r²SCAN+rVV10 finite-difference Γ-point phonons with their ground state (3 atoms, 256 k-points): 42 s on 4 vCPUs (Intel Xeon).", "r²SCAN DFPT permittivity and Born charges with their ground state (3 atoms, 256 k-points, further k-points of its own for the field's response): 37 s on 4 vCPUs (Intel Xeon).", "r²SCAN DFPT Raman tensors and χ⁽²⁾ with their ground state (3 atoms, 7×7×7 k-mesh, 9×9×9 k-mesh for the density and further k-points of its own for the field's response): 2.2 min on 16 vCPUs (Intel Xeon).", "Together these used 40 vCPU-minutes."]}}